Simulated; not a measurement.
{"formula": "Ta3N5", "space_group": "Cmcm", "property": "a dopant's or impurity's charge states, levels and formation energy", "of": {"defect": "interstitial Au"}, "series": ["Guests between the atoms in Ta3N5 (Cmcm)", "Au between the atoms in different crystals"], "results": {"r²SCAN": {"method": {"name": "r²SCAN supercell at one k-point, searched from several starting structures in PBEsol, corrected for its size, and set against HSE06's band edges, with the energies of the states that are stable or nearly so from a larger supercell of 160 atoms", "program": "VASP 6.6.1 for the supercells and the alignment of the band edges, and our DFT code for the host's permittivities, gap in HSE06 and competing phases, with our own scripts for the search, the relaxations and the size correction", "known_error": "As it's run here, against 10 measured levels of interstitials (all in Si or Ge), this method was 0.08 eV off on average, or 7% of the gap (18% at worst), where guessing mid-gap is 27% off. Any that it didn't find in the gap (2) count as at its edge. That passed our mark. As it's run here, against 33 measured levels of 4d and 5d metals on a site (21 in Si or Ge), this method was 0.18 eV off on average, or 14% of the gap (35% at worst), and mostly too high, where guessing mid-gap is 26% off. Any that it didn't find in the gap (5) count as at its edge. That passed our mark. The tests of the method as it's run here weren't blind: the calculation, and our rules for which values count, were refined after results on those cases had been seen, though nothing was fitted to them. Formation energies were checked only for 8 interstitial 3d metals in Si, and were 0.43 eV (16%) from measured ones on average, and mostly too low.", "formation_energies": "They are VASP's, all lowered by 0.05 eV, which is our DFT code's difference from it on single points at a charge of +1, each with its own elements. That is because VASP's PAW files here are lighter."}, "values": {"host_band_gap_in_HSE06_eV": 2.27, "stable_charges": [3, 1], "further_charges_may_be_stable": true, "transition_levels": [{"charges": "+3/+1", "above_valence_band_eV": 0.68, "below_conduction_band_eV": 1.59}], "formation_energy_with_fermi_level_at_valence_band_top_eV": {"+3": -0.55, "+2": 0.29, "+1": 0.81}, "formation_energy_with_fermi_level_in_mid_gap_eV": 1.95, "growth_for_these_energies": {"favours_the_defect": "most", "chemical_potentials_from_elements_at_0_K_eV": {"Au": 0.0}, "in_equilibrium_with": ["elemental Au"]}}, "bader_charges": {"method": "Bader's partition of r²SCAN's density in our DFT code, on VASP's structures and spins, in units of e. They are usually much smaller than formal charges.", "by_the_cell's_charge": {"+3": {"guest": 0.65, "nearest_neighbours": [{"element": "N", "count": 4, "mean_charge": -1.44, "in_the_perfect_crystal": -1.61}]}, "+1": {"guest": 0.16, "nearest_neighbours": [{"element": "N", "count": 3, "mean_charge": -1.5, "in_the_perfect_crystal": -1.59}]}}}, "second_code": {"method": "Our DFT code repeated the stable states in r²SCAN as single points on VASP's structures and spins, with its own PAW files and its own energies of the elements. It then searched each for a lower electronic state, with the spin free and the atoms held. The structures, the band edges, any change in a larger supercell and any hydrogen-like estimate are taken from the first calculation, so those aren't checked.", "levels_above_valence_band": {"(+3/+1)": {"VASP_eV": 0.68, "dft_eV": 0.7, "difference_as_percent_of_the_gap": 1.1}}, "formation_energy_from_the_elements_in_mid_gap": {"VASP_eV": 2.0, "dft_eV": 1.95, "difference_as_percent": -2.5}, "search_by_charge": {"+3": "It found no state more than 0.05 eV lower.", "+1": "It found no state more than 0.05 eV lower."}}, "g0w0": {"method": "Our DFT code ran G₀W₀ from r²SCAN, without spin–orbit coupling, on the host's own cell, with a k-mesh of 4×4×2, and on the defect's closed shells, with the supercell's 80 sites and one k-point. A closed shell's quasiparticle gives the level with the atoms held, and our own code corrects that for the cell's size, taking its charge as a point. VASP's energy of the relaxation that follows is added where an electron leaves, and subtracted where one arrives. A level that takes several electrons at once is the mean of its steps. These levels weren't converged in the cell's size or checked against measurements, and a d or f level can depend strongly on the functional from which G₀W₀ starts.", "host's_gap_eV": 2.08, "levels": {"(+3/+1)": {"r²SCAN's_level_as_percent_of_HSE06's_gap": 30, "G₀W₀'s_level_above_its_valence_band_eV": 0.42, "as_percent_of_its_gap": 20, "steps": [{"from_charge": 3, "to_charge": 2, "G₀W₀'s_level_with_the_atoms_held_eV": 1.25, "r²SCAN's_relaxation_energy_eV": 0.72, "change_in_a_larger_supercell_eV": 0.08}, {"from_charge": 1, "to_charge": 2, "G₀W₀'s_level_with_the_atoms_held_eV": -0.21, "r²SCAN's_relaxation_energy_eV": 0.37, "change_in_a_larger_supercell_eV": 0.08}]}}}}, "HSE06": {"method": {"name": "HSE06 supercell at one k-point, with the atoms relaxed from where r²SCAN left them after a search in PBEsol, and corrected for its size, with r²SCAN's changes of energy in a larger supercell of 160 atoms", "program": "Our DFT code, after the semilocal runs in VASP 6.6.1, with our own scripts for the search, the relaxations and the size correction", "known_error": "As it's run here, against 9 measured levels of interstitials (all in Si or Ge), this method was 0.13 eV off on average, or 12% of the gap (28% at worst), where guessing mid-gap is 26% off. Any that it didn't find in the gap (2) count as at its edge. That missed our pass mark, since it lacked over a fifth of the levels. It gave no value for 1 more. As it's run here, against 33 measured levels of 4d and 5d metals on a site (21 in Si or Ge), this method was 0.12 eV off on average, or 10% of the gap (32% at worst), and mostly too high, where guessing mid-gap is 26% off. Any that it didn't find in the gap (6) count as at its edge. That passed our mark. The tests of the method as it's run here weren't blind: the calculation, and our rules for which values count, were refined after results on those cases had been seen, though nothing was fitted to them."}, "values": {"host_band_gap_eV": 2.27, "stable_charges": null, "transition_levels": [{"charges": "+3/+1", "above_valence_band_eV": 0.67, "below_conduction_band_eV": 1.6}, {"charges": "+1/0", "above_valence_band_eV": null, "below_conduction_band_eV": null}]}}, "DD-RSH-CAM": {"method": {"name": "DD-RSH-CAM supercell at one k-point, with the atoms relaxed from where r²SCAN left them after a search in PBEsol, and corrected for its size, with r²SCAN's changes of energy in a larger supercell of 160 atoms", "program": "Our DFT code, after the semilocal runs in VASP 6.6.1, with our own scripts for the search, the relaxations and the size correction", "known_error": "As it's run here, against 9 measured levels of interstitials (all in Si or Ge), this method was 0.23 eV off on average, or 20% of the gap (54% at worst), and mostly too high, where guessing mid-gap is 26% off. Any that it didn't find in the gap (2) count as at its edge. That missed our pass mark, since it lacked over a fifth of the levels. It gave no value for 1 more. As it's run here, against 31 measured levels of 4d and 5d metals on a site (21 in Si or Ge), this method was 0.17 eV off on average, or 13% of the gap (32% at worst), and mostly too high, where guessing mid-gap is 25% off. Any that it didn't find in the gap (6) count as at its edge. That passed our mark. It gave no value for 2 more. The tests of the method as it's run here weren't blind: the calculation, and our rules for which values count, were refined after results on those cases had been seen, though nothing was fitted to them."}, "values": {"host_band_gap_eV": 2.31, "stable_charges": null, "transition_levels": [{"charges": "+3/+1", "above_valence_band_eV": 0.69, "below_conduction_band_eV": 1.62}, {"charges": "+1/0", "above_valence_band_eV": null, "below_conduction_band_eV": null}]}}}, "formation_energy_from_the_elements_in_mid_gap": {"about": "The guest comes from its element at 0 K, and any atom that it replaces returns to its own, so no compound limits their chemical potentials. The Fermi level is in the middle of HSE06's gap, and each method has its own lowest charge there. The elements have r²SCAN's structures and magnetic orders in each method, but for weak moments and moves worth under 0.05 eV, and any change that r²SCAN found in a larger supercell is added in each. Unless it's noted otherwise, the r²SCAN and rev-vdW-DF2 values are VASP's, shifted by our DFT code's difference from it on single points in r²SCAN. The HSE06 value comes from the same code and supercells as its levels, with no dispersion forces. The rev-vdW-DF2 value comes from single points in VASP on r²SCAN's structures and spins, at each charge within 0.5 eV of the lowest in r²SCAN. HSE06's and rev-vdW-DF2's formation energies haven't been checked against measurements.", "r²SCAN": {"program": "VASP, shifted towards our DFT code", "charge": 1, "energy_eV": 1.95}, "HSE06": {"no_value": "It isn't settled in this method."}, "rev-vdW-DF2": {"program": "VASP, shifted towards our DFT code", "charge": 1, "energy_eV": 1.75}, "agreement": {"on_the_sign": "they agree", "spread_eV": 0.2, "spread_as_percent_of_the_mean_size": 11}}, "explaining_quantities": {"about": "These are for the first supercell, and the charges that came out stable, except those whose energy is only an estimate. Each functional relaxes from the last one's structure, and stops once it's predicted to gain under 8 meV more (16 in r²SCAN, after its first step), so distances may be a few hundredths of an Å off its own minimum, or still the last one's. One k-point can split bonds that should be equal, by as much as 6% for a soft centre in a narrow gap, and so a splitting of that size doesn't show a real distortion. A guest's move off its site may be false too. Orbitals are Kohn–Sham ones at the supercell's one k-point, which misses the band edges, and count from that functional's own valence-band top with no correction for the cell's charge, so they aren't transition levels. The nearest atoms needn't all be bonded.", "host_band_edges_on_r²SCAN's_structure_with_the_mean_potentials_aligned": {"r²SCAN": {"valence_band_top_eV": 0.0, "conduction_band_bottom_eV": 1.58}, "HSE06": {"valence_band_top_eV": -0.42, "conduction_band_bottom_eV": 1.85}}, "host_static_permittivity_in_r²SCAN_principal_values": [33.6, 38.1, 57.0], "r²SCAN": {"moments_and_shares": "within VASP's atomic spheres", "by_charge": {"+3": {"nearest_atoms_Å": {"N": [2.1, 2.11, 2.15, 2.24]}, "largest_move_of_a_host_atom_Å": 0.34, "the_cell's_moment_μB": 0, "highest_filled_orbital": {"eV": -0.3, "percent_on_the_guest": 2}, "lowest_empty_orbital": {"eV": 0.98, "percent_on_the_guest": 32}}, "+1": {"nearest_atoms_Å": {"N": [2.11, 2.11, 2.49, 2.76]}, "largest_move_of_a_host_atom_Å": 0.17, "the_cell's_moment_μB": 0, "highest_filled_orbital": {"eV": -0.08, "percent_on_the_guest": 23}, "lowest_empty_orbital": {"eV": 2.03, "percent_on_the_guest": 3}}}}, "HSE06": {"moments_and_shares": "Hirshfeld's and Voronoi's, in our DFT code", "by_charge": {"+3": {"is_settled": false, "nearest_atoms_Å": {"N": [2.08, 2.09, 2.13, 2.21]}, "largest_move_of_a_host_atom_Å": 0.37, "the_cell's_moment_μB": 0, "highest_filled_orbital": {"eV": -0.33, "percent_on_the_guest": 1}, "lowest_empty_orbital": {"eV": 1.79, "percent_on_the_guest": 24}}, "+1": {"is_settled": false, "nearest_atoms_Å": {"N": [2.1, 2.1, 2.49, 2.76]}, "largest_move_of_a_host_atom_Å": 0.16, "the_cell's_moment_μB": 0, "highest_filled_orbital": {"eV": -0.07, "percent_on_the_guest": 19}, "lowest_empty_orbital": {"eV": 2.73, "percent_on_the_guest": 4}}}}, "DD-RSH-CAM": {"moments_and_shares": "Hirshfeld's and Voronoi's, in our DFT code", "by_charge": {"+3": {"is_settled": false, "nearest_atoms_Å": {"N": [2.09, 2.1, 2.14, 2.22]}, "largest_move_of_a_host_atom_Å": 0.36, "the_cell's_moment_μB": 0, "highest_filled_orbital": {"eV": -0.33, "percent_on_the_guest": 1}, "lowest_empty_orbital": {"eV": 1.83, "percent_on_the_guest": 23}}, "+1": {"is_settled": false, "nearest_atoms_Å": {"N": [2.11, 2.12, 2.49, 2.75]}, "largest_move_of_a_host_atom_Å": 0.17, "the_cell's_moment_μB": 0, "highest_filled_orbital": {"eV": -0.1, "percent_on_the_guest": 18}, "lowest_empty_orbital": {"eV": 2.79, "percent_on_the_guest": 3}}}}}, "structure": {"host": {"relaxed_in": "r²SCAN", "relaxed_by": "our DFT code", "cell": {"a": 3.872, "b": 10.262, "c": 10.298}, "sites": [["Ta", "4c", 0, 0.1966, 0.25], ["Ta", "8f", 0, 0.1334, 0.56], ["N", "4c", 0, 0.763, 0.25], ["N", "8f", 0, 0.047, 0.1187], ["N", "8f", 0, 0.3079, 0.0741]], "starting_structure": "a measured one from the Crystallography Open Database"}, "defect_in_r²SCAN": {"supercell_vectors_Å": [[0.0, -10.262, 0.0], [0.0, 0.0, 10.298], [-9.681, -5.131, 0.0]], "the_16_nearest_atoms_from_the_guest_by_charge_Å": {"+3": [["N", 2.08, -0.12, -0.3], ["N", -2.08, -0.13, -0.3], ["N", 0.0, 2.03, -0.71], ["N", 0.0, -2.05, 0.9], ["N", 0.0, -1.68, -2.33], ["Ta", 2.03, 1.77, -0.99], ["Ta", -2.04, 1.77, -0.99], ["Ta", -2.04, -1.72, 1.07], ["Ta", 2.05, -1.73, 1.08], ["N", 1.99, -0.15, 2.37], ["N", -1.99, -0.15, 2.37], ["Ta", -1.97, -1.07, -2.26], ["Ta", 1.98, -1.07, -2.26], ["N", 1.93, -2.82, -0.77], ["N", -1.92, -2.82, -0.77], ["N", -1.96, 0.8, -2.79]], "+1": [["N", -2.1, 0.12, -0.2], ["N", 2.1, 0.12, -0.21], ["N", 0.01, -2.38, -0.74], ["N", 0.0, 2.51, 1.16], ["Ta", -1.98, -1.8, -0.88], ["N", 0.0, 1.65, -2.29], ["Ta", 1.99, -1.79, -0.89], ["Ta", 1.96, 1.75, 1.16], ["Ta", -1.97, 1.75, 1.17], ["Ta", -1.94, 1.04, -2.12], ["Ta", 1.94, 1.04, -2.13], ["N", -1.91, 0.17, 2.47], ["N", 1.92, 0.17, 2.46], ["N", -1.91, -0.83, -2.69], ["N", 1.92, -0.83, -2.69], ["N", -1.92, 2.79, -0.71]]}}}, "notes": {"on all the methods": ["Charges from +3 to +1 were calculated, in a supercell of 80 atoms whose images lie 10.3 Å apart. There, at one mean-value k-point, away from Γ, VASP relaxed 87 defect structures with PBEsol, and then, with r²SCAN, the best at each charge that the defect held. A relaxation stops, often at its first step in the second functional, once it is predicted to gain under 4 meV more in the first or 8 meV in the second (16 after its first step), and that gain is counted. One that runs out of steps may have up to 50 meV left. The size correction (after Kumagai and Oba) uses a static permittivity of 34 to 57 by axis. Of the structures in PBEsol, 64 began from random places, at charges of +3, +2 and +1. An earlier best structure at each such charge was also relaxed further in PBEsol, towards a tolerance of 0.2 meV. Where PBEsol left other forms near the best there, the lowest few were relaxed in r²SCAN too. Last, two in PBEsol began from the best structure of a nearby charge. That stage, with its finds carried to nearby charges, lowered the first supercell's own state by 0.12 eV at +3. Since the first supercell's size can decide between close structures, one more of them, at a charge of +1, was relaxed in r²SCAN in a larger one too. No clearly lower state came of that.", "No charge more positive than +3 was calculated, though it may reach one, so a level may be missing, and the formation energy too high.", "Only its likeliest places and some random ones were calculated, so a lower one may have been missed.", "A guest that takes a host atom's site, and leaves that atom between the others, can count as this defect too, but the search often misses such forms. The values aren't compared with those of the two as separate defects, which may cost less.", "Only the nearest neighbours are listed, so longer bonds may be left out.", "Every value leaves out spin–orbit coupling, which in r²SCAN hardly changes the host's gap. It is strong in the 5d shell of Au, so any level or spin that involves that shell is less sure.", "The host was relaxed with its symmetry kept. On a coarser k-mesh that both codes took, VASP's gap with the supercell's PAW files differs from our DFT code's in HSE06 by −0.074 eV (−3.2%), and in DD-RSH-CAM by −0.147 eV (−6.4%). The conduction-band bottom is set by our DFT code's gap, so depths below it from VASP's cells would change by as much against VASP's own.", "DD-RSH-CAM's share of exact exchange comes from the electronic permittivity in r²SCAN, and wasn't made self-consistent. Fitted to the screening in the random-phase approximation on r²SCAN's bands, its inverse range is 1.43 Å⁻¹.", "The search can still miss a lower structure. In 91 settled defects of a random sample, twelve further random starting structures at each charge that they held lowered the least energy at some Fermi level by over 0.1 eV in 11, in r²SCAN's first supercell. The median of those falls was 0.4 eV (17% of the gap), and the largest 1.9 eV. Counting unstable charges too, 27 of 424 states fell by over 0.1 eV. This record's search had one more round than was tested there, and how often that still misses a structure wasn't measured.", "At a charge of +3, the search's last stage replaced its earlier state, for a gain of under 0.5 eV. That earlier state could still be the lower in a larger supercell or a hybrid.", "To scale any error here, 0.1 eV is 4.4% of this crystal's gap in HSE06. The tests and other runs of ours that the methods' notes cite mostly used earlier builds of the programs."], "on r²SCAN": ["Aligned by the mean electrostatic potential, HSE06's valence-band top lies 0.42 eV below r²SCAN's, and its conduction-band bottom 0.26 eV above r²SCAN's, whose gap is 1.58 eV with the supercell's settings. Unless it is said below, a deep level stays put while those edges move, so its depth changes by that edge's shift.", "With r²SCAN, VASP also relaxed the states that are stable or nearly so in a larger supercell, of 160 atoms whose images lie 12.9 Å apart, and corrected them likewise. That changed their energies by −0.12 eV at +3, −0.04 eV at +2 and +0.04 eV at +1. The results include those changes, while the structures and the relaxation that follows a capture are the first cell's. Any other charge takes the change of the nearest one that was repeated. Counting from the valence-band top, the first cell alone gave (+3/+1) at 0.60 eV; (+1/0) not settled.", "The level (+3/+1) takes more than one electron at once (negative U), and there the charge +2 lies 0.15 eV higher. It isn't known whether the defect can turn negative.", "At a charge of +3, it has 4 N at 2.10 to 2.24 Å. At a charge of +1, it has 3 N at 2.11 to 2.49 Å.", "The atoms then move, by 2.9 amu^½ Å in mass-weighted distance, and give 0.72 eV to phonons, so the emission peaks at 0.72 eV. Of that relaxation, 0.13 eV is the correction for the cell's size, mostly for the ions' polarisation beyond it. The motion and its forces are only those within the cell. By the forces that set off that motion, the phonons' mean energy is 52 meV, and so the Huang–Rhys factor is 14. That makes the band 0.45 eV wide at half its height in the cold, and 0.52 eV at 300 K. The two states' parabolas cross 0.18 eV up, which is the classical barrier to capture without light. Any error in HSE06's gap passes into these energies. That isn't among the levels above, since the state at a charge of +2 misses being stable by 0.15 eV where it comes nearest. In that state, with one unpaired electron and 63% of the atoms' spin on one Au and two N, it has 3 N at 2.11 to 2.33 Å. Stiff modes rule the phonons' mean energy, so the Huang–Rhys factor is a lower bound. This isn't the light of a transition within Au's own d or f shells, which wasn't calculated. In our tests of an earlier version of this method in GaN, emission peaks were 0.15 to 0.9 eV too low, or 4 to 26% of its gap.", "Where Au has a partly filled d or f shell, its levels are less sure, since r²SCAN misplaces such a shell.", "These further numbers aren't settled. With a calculated band mass of 0.46 free-electron masses, a hydrogen-like model would bind the electron at a charge of 0 by under 0.01 eV.", "No charge more negative than +1 was calculated. The defect may rearrange again to take more carriers, so which of those are stable isn't known.", "These numbers aren't settled, and are only for information. With the Fermi level at the valence-band top, the formation energy came out at 3.08 eV or less at a charge of 0. A bound isn't a run's energy, but that of the next charge with a weakly bound carrier added.", "With the Fermi level less than 0.18 eV above the valence-band top its energy is below zero, so it would form until it had pushed the Fermi level back.", "The chemical potentials rest on energies at 0 K in r²SCAN, by our DFT code, of the elements, the host and any competing phases, each relaxed within its symmetry and searched for lower magnetic states in small cells. Those phases were picked from lists of known and predicted crystals by earlier calculations and learned potentials' estimates, so one may have been missed. Unmeasured cells that seem to be only the host with a little of the guest weren't counted."], "on HSE06": ["Our DFT code then relaxed the perfect cell and three of the defect's structures in HSE06, on the same lattice. The perfect cell's atoms moved by up to 0.01 Å, which gained 0.03 eV, and the defect's structures were given the same moves beforehand. The valence-band top and the gap of 2.27 eV are HSE06's by our DFT code for the crystal's own cell, whose atoms were relaxed likewise, but on a k-mesh and with its symmetry kept. That hardly changed the gap.", "The study in r²SCAN has these doubts. No charge more negative than +1 was calculated. The defect may rearrange again to take more carriers, so which of those are stable isn't known. The hybrid started only from its structures, so a level beside a charge of 0 isn't settled here either.", "At each structure's end our DFT code searched for a lower electronic state, with the net spin free. The atoms were held in that search, so it can miss a state that is lower only once they have moved. For the states that count it found none more than 0.03 eV lower.", "With r²SCAN, VASP also relaxed the states that are stable or nearly so in a larger supercell, of 160 atoms whose images lie 12.9 Å apart, and corrected them likewise. That changed their energies by −0.12 eV at +3, −0.04 eV at +2 and +0.04 eV at +1. HSE06 wasn't run in that cell, and its energies at those charges are given the same changes. Any other charge takes the change of the nearest one that was repeated.", "As the Fermi level rises through the gap, the defect's charge seems to go from +3 to +1, then 0. (+3/+1) lies 0.67 eV above the valence-band top and 1.60 eV below the conduction-band bottom. It takes more than one electron at once (negative U), and there the charge +2 lies 0.20 eV higher. (+1/0) isn't settled: at a charge of 0, its electron might trap itself in so polar a crystal, and no distortion that would trap it was calculated. It isn't known whether the defect can turn negative.", "Counting from the valence-band top, the study from r²SCAN's energies, in the same gap, has (+3/+1) at 0.68 eV; (+1/0) not settled. Not all of that study's levels are settled.", "At a charge of +3, it has 4 N at 2.08 to 2.21 Å. At a charge of +1, it has 3 N at 2.10 to 2.49 Å.", "The defect's own relaxation in HSE06 gained 0.03 eV at +3, 0.02 eV at +2 and 0.01 eV at +1.", "The following capture's numbers are only for information, and aren't settled, since one of its two states isn't counted as stable. At a charge of +3 the defect can capture an electron from the conduction-band bottom, which frees 1.40 eV. The atoms then move, by 2.7 amu^½ Å in mass-weighted distance, and give 0.79 eV to phonons, so the emission peaks at 0.62 eV. Of that relaxation, 0.14 eV is the correction for the cell's size, mostly for the ions' polarisation beyond it. The motion and its forces are only those within the cell. By the forces that set off that motion, the phonons' mean energy is 57 meV, and so the Huang–Rhys factor is 14. That makes the band 0.50 eV wide at half its height in the cold, and 0.56 eV at 300 K. The two states' parabolas cross 0.12 eV up, which is the classical barrier to capture without light. Any error in HSE06's gap passes into these energies. This capture is at the level (+3/+2), 0.87 eV above the valence-band top and 1.40 eV below the conduction-band bottom. That isn't among the levels above, since the state at a charge of +2 misses being stable by 0.20 eV where it comes nearest. In that state, with one unpaired electron and 62% of the atoms' spin on one Au and two N, it has 3 N at 2.10 to 2.32 Å.", "Where Au has a partly filled d or f shell, its levels are less sure, since its starting structures and spins come from semilocal functionals, and a hybrid too can misplace such a shell."], "on DD-RSH-CAM": ["Our DFT code then relaxed the perfect cell and three of the defect's structures in DD-RSH-CAM, on the same lattice. The perfect cell's atoms moved by up to 0.01 Å, which gained 0.04 eV, and the defect's structures were given the same moves beforehand. The valence-band top and the gap of 2.31 eV are DD-RSH-CAM's by our DFT code for the crystal's own cell, whose atoms were relaxed likewise, but on a k-mesh and with its symmetry kept. That widened the gap by 0.01 eV. DD-RSH-CAM's share of exact exchange falls from 100% at short range to 11% at long range, which is the inverse of the crystal's electronic permittivity, and is half way between at 0.3 Å. Where a band edge is made of d levels whose shell isn't full, DD-RSH-CAM's gap can be far too wide: by 1 to 3 eV in the monoxides from MnO to NiO (Liu et al., 2020, J. Phys.: Condens. Matter 32, 015502). In our tests it is 0.7 eV too wide in TiO₂, whose shell is empty, and in LiCoO₂, whose cobalt has no moment, it is 6.5 eV where HSE06 gives 4.2.", "The study in r²SCAN has these doubts. No charge more negative than +1 was calculated. The defect may rearrange again to take more carriers, so which of those are stable isn't known. The hybrid started only from its structures, so a level beside a charge of 0 isn't settled here either.", "At each structure's end our DFT code searched for a lower electronic state, with the net spin free. The atoms were held in that search, so it can miss a state that is lower only once they have moved. For the states that count it found none more than 0.03 eV lower.", "With r²SCAN, VASP also relaxed the states that are stable or nearly so in a larger supercell, of 160 atoms whose images lie 12.9 Å apart, and corrected them likewise. That changed their energies by −0.12 eV at +3, −0.04 eV at +2 and +0.04 eV at +1. DD-RSH-CAM wasn't run in that cell, and its energies at those charges are given the same changes. Any other charge takes the change of the nearest one that was repeated.", "As the Fermi level rises through the gap, the defect's charge seems to go from +3 to +1, then 0. (+3/+1) lies 0.69 eV above the valence-band top and 1.62 eV below the conduction-band bottom. It takes more than one electron at once (negative U), and there the charge +2 lies 0.17 eV higher. (+1/0) isn't settled: at a charge of 0, its electron might trap itself in so polar a crystal, and no distortion that would trap it was calculated. It isn't known whether the defect can turn negative.", "Counting from the valence-band top, the study from r²SCAN's energies, in HSE06's gap of 2.3 eV, has (+3/+1) at 0.68 eV; (+1/0) not settled. That puts (+3/+1) 1.59 eV below HSE06's conduction-band bottom. Not all of that study's levels are settled.", "At a charge of +3, it has 4 N at 2.09 to 2.22 Å. At a charge of +1, it has 3 N at 2.11 to 2.49 Å.", "The defect's own relaxation in DD-RSH-CAM gained 0.02 eV at +3, 0.02 eV at +2 and 0.01 eV at +1.", "The following capture's numbers are only for information, and aren't settled, since one of its two states isn't counted as stable. At a charge of +3 the defect can capture an electron from the conduction-band bottom, which frees 1.45 eV. The atoms then move, by 2.6 amu^½ Å in mass-weighted distance, and give 0.74 eV to phonons, so the emission peaks at 0.71 eV. Of that relaxation, 0.12 eV is the correction for the cell's size, mostly for the ions' polarisation beyond it. The motion and its forces are only those within the cell. By the forces that set off that motion, the phonons' mean energy is 57 meV, and so the Huang–Rhys factor is 13. That makes the band 0.48 eV wide at half its height in the cold, and 0.54 eV at 300 K. The two states' parabolas cross 0.17 eV up, which is the classical barrier to capture without light. Any error in DD-RSH-CAM's gap passes into these energies. This capture is at the level (+3/+2), 0.86 eV above the valence-band top and 1.45 eV below the conduction-band bottom. That isn't among the levels above, since the state at a charge of +2 misses being stable by 0.17 eV where it comes nearest. In that state, with one unpaired electron and 62% of the atoms' spin on one Au and two N, it has 3 N at 2.11 to 2.33 Å.", "Where Au has a partly filled d or f shell, its levels are less sure, since its starting structures and spins come from semilocal functionals, and a hybrid too can misplace such a shell."]}, "run_times": ["HSE06 single point, with a search for lower states, in our DFT code, 2 runs (80 to 81 atoms): 618 to 844 s each on 8 vCPUs (AMD EPYC, Intel Xeon).", "HSE06 relaxation, with a search for lower states, in our DFT code, 5 runs (80 to 81 atoms): 414 to 4,529 s each on 8 vCPUs (AMD EPYC, Intel Xeon).", "HSE06 band edges of the host in our DFT code (16 atoms): 33 s on 16 vCPUs (AMD EPYC).", "HSE06 relaxation of the host's own cell in our DFT code (16 atoms): 104 s on 8 vCPUs (AMD EPYC).", "HSE06 band edges of the host in our DFT code (16 atoms): 78 s on 8 vCPUs (AMD EPYC).", "DD-RSH-CAM single point, with a search for lower states, in our DFT code, 2 runs (80 to 81 atoms): 937 to 1,462 s each on 8 vCPUs (AMD EPYC, Intel Xeon).", "DD-RSH-CAM relaxation, with a search for lower states, in our DFT code, 5 runs (80 to 81 atoms): 778 to 3,959 s each on 8 vCPUs (AMD EPYC, Intel Xeon).", "DD-RSH-CAM band edges of the host in our DFT code (16 atoms): 43 s on 16 vCPUs (AMD EPYC).", "DD-RSH-CAM relaxation of the host's own cell in our DFT code (16 atoms): 138 s on 8 vCPUs (AMD EPYC).", "DD-RSH-CAM band edges of the host in our DFT code (16 atoms): 245 s on 8 vCPUs (Intel Xeon).", "HSE06 single point of a reference in our DFT code (1 atoms): 36 s on 8 vCPUs (AMD EPYC).", "r²SCAN single point, with a search for lower states, in our DFT code, 3 runs (80 to 81 atoms): 58 to 158 s each on 8 vCPUs (AMD EPYC, Intel Xeon).", "r²SCAN single point of a reference in our DFT code (1 atoms): 6 s on 8 vCPUs (Intel Xeon).", "G₀W₀ of the host in our DFT code (16 atoms): 69 s on 16 vCPUs (Intel Xeon).", "G₀W₀ of a doped supercell in our DFT code, 2 runs (81 atoms): 107 to 119 s each on 16 vCPUs (AMD EPYC)."]}